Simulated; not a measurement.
{"formula": "Ba2ZnN2", "space_group": "I4/mmm", "property": "orbital make-up of the electronic states", "method": {"name": "r²SCAN, with Löwdin's projections of the states", "program": "our DFT code", "known_error": "In our tests on 61 crystals, our DFT code and VASP agreed within 0.05 eV on a centre and 1 point on a share nine times in ten, but another choice of orbitals often changes a share by 10 to 60% of itself, and typically moves a centre by 0.1 eV, or by 0.3 for an early metal's d and 0.7 for a metal's p."}, "notes": ["Our DFT code projects the states on free atoms' orbitals, made orthogonal by Löwdin's method, and our own script averages over energy, so counts and shares are approximate.", "A shell's centre is the mean energy of the middle 80% of its filled states, over all its element's atoms, and its marks are the means around their 10% and 90% points. Its count includes its share of the bonds, so a formally empty shell has one too.", "What a shell has below the lowest energy that is counted, as in the 2s bands of N, O and F, is left out, so its count can be short.", "In our tests against measurement (in arXiv:1505.05245 and arXiv:2007.11150), r²SCAN put the d states of Zn and Cd 1.6 to 3.2 eV too high.", "Energies are from the valence-band top, and states are counted down to −12 eV, or −17 for Ba 5p and Zn 3d. A shell may have gaps between its marks, so its centre is a mean and needn't be a level. Weight in a distant band can pull a mark far out, and the centre too.", "The shares of the highest filled and the lowest empty state are means over any states that are degenerate with them. Those within 0.3 eV can differ, since a flatter band nearby can outweigh that state.", "The rest of the states lies in shells that aren't named, such as most elements' outer s, or in no orbital, as between the atoms. Most metals' empty p shells aren't projected on, so their neighbours' counts and shares take in part of that weight.", "The empty d shell of Ba is projected on for the shares, and not for the counts.", "The d shell of Ba is wide enough to take in part of the neighbours' states, so its weight in the filled states can be too high.", "These states are calculated without spin–orbit coupling, which would split Ba 5p."], "structure": {"cell": {"a": 4.175, "c": 12.906}, "sites": [["Ba", "4e", 0, 0, 0.3444], ["Zn", "2a", 0, 0, 0], ["N", "4e", 0, 0, 0.1409]], "relaxed_in": "r²SCAN", "starting_structure": "a measured one from the Crystallography Open Database"}, "values": {"filled_shells": {"Ba 5p": {"electrons_per_atom": 6.0, "centre_eV": -12.53, "lower_mark_eV": -13.9, "upper_mark_eV": -11.7}, "Zn 3d": {"electrons_per_atom": 9.9, "centre_eV": -6.89, "lower_mark_eV": -7.0, "upper_mark_eV": -6.7}, "N 2p": {"electrons_per_atom": 4.7, "centre_eV": -1.47, "lower_mark_eV": -3.4, "upper_mark_eV": -0.4}}, "shares_within_0.3_eV_of_the_valence_band_top_percent": {"N 2p": 81, "Ba 5d": 9, "Zn 3d": 3, "the rest": 7}, "shares_within_0.3_eV_of_the_conduction_band_bottom_percent": {"Ba 5d": 80, "N 2p": 12, "the rest": 8}, "shares_of_the_highest_filled_state_percent": {"N 2p": 89, "Zn 3d": 3, "Ba 5d": 3, "the rest": 6}, "shares_of_the_lowest_empty_state_percent": {"Ba 5d": 78, "N 2p": 16, "the rest": 6}}, "ground_state": {"method": "r²SCAN", "program": "our DFT code", "energy_above_hull_meV_per_atom": 0, "magnetic_order": "none"}, "notes_on_the_results": {"notes": ["The highest energy at which Ba 5p holds most of the states is −11.41 eV, with no empty range between that and the next filled states.", "The remaining notes are on the crystal's structure and ground state.", "At its size, the gap in r²SCAN is typically 20 to 40% too narrow, by our tests, and can be under half the real one."]}, "run_times": {"this_property": ["Our DFT code, r²SCAN single point with density of states, 2 runs (5 atoms, 8×8×8 k-mesh, 14×14×14 k-mesh for the density of states): 23 s each on 4 vCPUs (Intel Xeon).", "Of these, the runs added for the analysis of the shells used 92 vCPU-seconds.", "Of these, the runs added for the analysis of the band edges used 92 vCPU-seconds."]}}